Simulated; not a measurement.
{"formula": "V3MnFe2", "space_group": "P4/mmm", "property": "magnetic ground state among collinear orders", "method": {"name": "r²SCAN", "program": "dft", "known_error": "On metals of V to Ni other than oxides and halides in our tests, it told rightly whether a magnet has a net moment or is an antiferromagnet in 82 of 96, made strong magnets' net moments 14% too large on average, and gave moments to 13 of 22 that have no magnetic order. Its competing phases and elements may have used any of our builds. Put on one zero, their energies agreed within 0.13 meV per atom in nine of ten, but about one magnetic run in fifty ended in another state."}, "notes": ["The moments are spins alone, and a site's is that within a sphere whose radius is about 0.4 of its atom's shortest bond.", "A label such as V1 counts that element's sites, in the structure's order.", "The polarisation is averaged over about 0.1 eV.", "Moments that are too large can reverse the polarisation's sign, as they do in iron.", "r²SCAN puts the magnetic metals Cr, Fe and Co too low in energy beside many of their compounds, so one that has been made can seem unstable, most of all where that element is among its competing phases.", "In our tests r²SCAN made most magnetic metals' net moments too large, a few by over half. A weak moment can be several times too large, and even a large one may not be real.", "r²SCAN's large moments on V made several metals' volumes over 5% too large in our tests."], "caution": "Some of these results are doubtful; see the notes after them.", "values": {"magnetic_order": "ferrimagnetic", "kind_of_order_is_decided_in_this_method": true, "net_moment_μB_per_formula_unit": 1.87, "magnetisation_T": 0.28, "site_moments_μB": {"V1": -1.61, "V2": -1.77, "Mn": 2.96, "Fe": 2.65}, "spin_polarisation_at_fermi_level_percent": 54, "list_of_orders": [{"order": "the ground state's order (spins opposed in all of the Fe–V2 pairs at 2.55 Å, none of the Mn–Mn pairs at 2.97 Å, none of the Fe–Fe pairs at 2.97 Å and none at 2.98 Å)", "energy_meV_per_magnetic_atom": 0}, {"order": "spins opposed in half of the Mn–Mn pairs at 2.97 Å, half of the Fe–Fe pairs at 2.97 Å and none at 2.98 Å (no moment on V, 0.3 μB on Mn and 1.9 μB on Fe)", "energy_meV_per_magnetic_atom": 183}, {"order": "spins opposed in half of the Mn–Mn pairs at 2.97 Å, half of the Fe–Fe pairs at 2.97 Å and all at 2.98 Å (no moment on V, 0.2 μB on Mn and 2.0 μB on Fe)", "energy_meV_per_magnetic_atom": 188}]}, "structure": {"cell": {"a": 2.969, "c": 8.936}, "sites": [["V", "1a", 0, 0, 0], ["V", "2g", 0, 0, 0.3297], ["Mn", "1d", 0.5, 0.5, 0.5], ["Fe", "2h", 0.5, 0.5, 0.167]], "relaxed_in": "r²SCAN", "starting_structure": "a calculated one from the Alexandria database"}, "ground_state": {"method": "r²SCAN", "program": "dft", "energy_above_hull_meV_per_atom": 29}, "notes_on_the_results": {"notes": ["By their coarse meshes of k-points, the list's energies can be several meV off.", "Spins are opposed in all of the Fe–V2 pairs at 2.55 Å and in all of the Fe–V1 pairs at 2.58 Å.", "This is the lowest state found from 36 collinear starts. The list's distances and energies, per V or Mn or Fe atom, are from rougher runs with fewer k-points, on the structure relaxed from parallel spins. Some spins of a parallel start turned over by themselves, so there is no relaxed parallel state to compare with. The list leaves out further states, from +188 up."]}}